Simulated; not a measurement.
{"formula": "Ni5AuSe8", "space_group": "F-43m", "property": "band gap", "method": {"name": "HSE06, without phonons or spin–orbit coupling", "program": "dft", "known_error": "In our tests HSE06 left no gap in two magnets that are measured to have one of about 1 eV or more."}, "notes": ["The calculation keeps the crystal's symmetry, so it could miss a gap that needs orbitals or charges to order, or atoms to pair.", "The remaining notes are on the crystal's structure and ground state.", "Without a U, r²SCAN can turn an insulating sulfide or selenide with moments into a metal, as r²SCAN did GaV₄S₈ in our tests, though most such metals had no gap in HSE06 either.", "r²SCAN can give a metal moments that are too large, or that the real one lacks, and can choose the wrong order."], "caution": "Some of these results are doubtful; see the notes after them.", "structure": {"cell": {"a": 10.157}, "sites": [["Ni", "4a", 0, 0, 0], ["Ni", "16e", 0.6258, 0.6258, 0.6258], ["Au", "4c", 0.25, 0.25, 0.25], ["Se", "16e", 0.3908, 0.3908, 0.3908], ["Se", "16e", 0.8663, 0.8663, 0.8663]], "relaxed_in": "r²SCAN", "starting_structure": "a calculated one from the Alexandria database"}, "values": {"band_gap_eV": 0.0, "sizes_of_the_largest_moments_within_atomic_spheres_μB": {"Ni": 1.3, "Au": 0.15, "Se": 0.14}}, "ground_state": {"method": "r²SCAN", "program": "dft", "energy_above_hull_meV_per_atom": 35, "band_gap_eV": 0.0, "band_gap_with_spin_orbit_eV": 0.0, "magnetic_order": "ferrimagnetic"}, "notes_on_the_results": {"notes": ["It isn't counted as a half-metal in HSE06: the minority spin has a gap of 1.05 eV, but the Fermi level lies at or beyond its lower edge.", "HSE06's run for the gap ends with other moments than the ground state's: the net moment per formula unit goes from 1.46 to 1.09 μB."]}, "run_times": {"this_property": ["HSE06 single point with band energies, 2 runs (14 atoms, 4×4×4 k-mesh, bands at 2 k-points, spin-polarised): 3.8 to 12 min each on 16 vCPUs (AMD EPYC).", "PBEsol+U single point, 7 runs (14 atoms, 2×2×2 k-mesh, spin-polarised): 7 to 30 s each on 4 vCPUs (AMD EPYC), summing to 1.9 min.", "PBEsol+U search for the lowest filling of the orbitals (14 atoms, 2×2×2 k-mesh, spin-polarised, light settings): 71 s on 4 vCPUs (AMD EPYC).", "Together these used 4.5 vCPU-hours."]}}